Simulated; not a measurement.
{"formula": "Sb2Te3", "space_group": "R-3m", "property": "sound speeds, the Debye temperature, and rough estimates of the thermal conductivity", "method": {"name": "Christoffel's equation for sound, starting from the crystal as relaxed in vdW-DF3-opt2", "program": "VASP 6.6.1", "run_in": "vdW-DF3-opt2", "by_quantity": ["Debye temperature, longitudinal speed of sound, transverse speed of sound: vdW-DF3-opt2, from the elastic constants"], "in_general": "The elastic constants, from strained cells in the ground state's own method, give the speeds and the Debye temperature. Cahill's model gives the conductivity of a glass, and Slack's formula a rough one for the crystal, with no scattering calculated and the anharmonicity guessed from Poisson's ratio. In our test on 51 measured crystals, with r²SCAN's elastic constants, Slack's was typically off by a factor of 2.6, either way. The ground state's own program gives the stresses. Our own scripts fit the elastic constants to them, and apply the published formulas."}, "caution": "Some of these results are doubtful; see the notes after them.", "values": {"longitudinal_sound_speed_of_a_polycrystal_in_km/s": 3.23, "shear_sound_speed_of_a_polycrystal_in_km/s": 1.89, "Debye_mean_of_the_sound_speeds_in_km/s": 2.01, "highest_sound_speed_in_any_direction_in_km/s": 3.93, "lowest_sound_speed_in_any_direction_in_km/s": 1.45, "acoustic_impedance_of_a_polycrystal_in_MRayl": 20.6, "Debye_temperature_from_the_elastic_constants_in_K": 187, "least_lattice_thermal_conductivity_at_300_K_by_Cahill's_model_in_W/(m_K)": 0.37, "lattice_thermal_conductivity_at_300_K_by_Slack's_formula_in_W/(m_K)": null}, "structure": {"cell": {"a": 4.315, "c": 30.261}, "sites": [["Sb", "6c", 0, 0, 0.3988], ["Te", "3a", 0, 0, 0], ["Te", "6c", 0, 0, 0.2111]], "relaxed_in": "vdW-DF3-opt2", "starting_structure": "a measured one from the Crystallography Open Database"}, "notes_on_the_results": {"notes": ["Sound, from the elastic constants by VASP's vdW-DF3-opt2: in a polycrystal 3.23 km/s lengthwise and 1.89 in shear, from a bulk modulus of 36.1 GPa, a shear modulus of 22.8 GPa and a density of 6.39 g/cm³. Its acoustic impedance is 20.6 MRayl.", "The three waves' speeds in km/s are 3.45, 2.68 and 1.47 along a; 2.63, 2.19 and 2.19 along c. Over all directions they range from 1.45 to 3.93.", "Debye temperature: 187 K, from a mean speed of 2.01 km/s, which is over the single crystal's directions and weights the slowest waves most.", "Cahill's model gives 0.37 W/(m K) at 300 K for the conductivity that its lattice would have as a glass, which is roughly the least that it could have.", "In vdW-DF3-opt2 it is a metal, whose electrons carry and scatter heat, so Slack's estimate is left out.", "A strain moves atoms by up to 0.09 Å, so a constant may depend on the strain's size."]}, "run_times": {"this_calculation": ["The learned potential PET-OMat, finite-difference Hessian to precondition DFT's relaxation, 5 runs (5 atoms): 8 to 15 s each on 4 vCPUs, summing to 49 s.", "VASP, vdW-DF3-opt2 relaxation in a fixed cell for the elastic constants, 5 runs (5 atoms, 16×16×16 k-mesh): from 11 min (3 steps) to 3.1 h (4 steps) on 16 vCPUs, summing to 6.1 h.", "VASP, vdW-DF3-opt2 single point for the elastic constants (5 atoms, 16×16×16 k-mesh): 3.4 min on 16 vCPUs (AMD EPYC).", "Together these used 99 vCPU-hours."]}}